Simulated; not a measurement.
{"formula": "NaBa3Gd3Si6O20", "space_group": "Ama2", "property": "Bader charges", "method": {"name": "r²SCAN, with Bader's analysis of the density", "program": "our DFT code", "known_error": "In our tests on over 100 crystals, our DFT code's and VASP's mean charges of an element differed by 0.01 e in the median, and by about 0.3 e at most, in perchlorates, where our DFT code's match a calculation with all the electrons."}, "notes": ["Sites are numbered by element in the order of the structure's list, and are given only where an element's atoms differ by 0.05 e or more.", "A Bader charge is not an oxidation state: in a salt it's usually smaller, and in an alloy it also counts how the atoms share the space.", "Our own script averages the atoms' charges, and gives any maximum of the density on a bond between two like atoms of a non-metal or metalloid to those atoms.", "The remaining notes are on the crystal's structure and ground state.", "The gap in r²SCAN is typically 20 to 30% too narrow, by our tests.", "r²SCAN can choose the wrong magnetic order, or give one to a crystal that really has none."], "caution": "The crystal's structure or ground state is in some doubt; see the notes after the results.", "values": {"mean_charges_e": {"Na": 0.9, "Ba": 1.66, "Gd": 2.23, "Si": 3.31, "O": -1.62}, "charges_of_unlike_sites_e": {"O1": -1.72, "O2": -1.64, "O3": -1.7, "O4": -1.63, "O5": -1.6, "O6": -1.6, "O7": -1.57, "O8": -1.6, "O9": -1.6, "O10": -1.59, "O11": -1.6, "O12": -1.71}, "mean_basin_volumes_Å3": {"Na": 9.5, "Ba": 24.8, "Gd": 14.5, "Si": 2.8, "O": 16.8}}, "structure": {"cell": {"a": 14.76, "b": 23.902, "c": 5.546}, "sites": [["Na", "4b", 0.25, 0.1116, 0], ["Ba", "4b", 0.25, 0.4185, 0.0719], ["Ba", "8c", 0.1135, 0.2565, 0.0719], ["Gd", "4a", 0, 0, 0.6474], ["Gd", "8c", 0.0311, 0.3899, 0.6462], ["Si", "4b", 0.25, 0.189, 0.5502], ["Si", "4b", 0.25, 0.3198, 0.6028], ["Si", "8c", 0.057, 0.1506, 0.6069], ["Si", "8c", 0.1397, 0.4999, 0.5828], ["O", "4b", 0.25, 0.0137, 0.0848], ["O", "4b", 0.25, 0.1894, 0.2647], ["O", "4b", 0.25, 0.2513, 0.6787], ["O", "4b", 0.25, 0.3229, 0.3136], ["O", "8c", 0.001, 0.1718, 0.8401], ["O", "8c", 0.0319, 0.1889, 0.3744], ["O", "8c", 0.0336, 0.0882, 0.517], ["O", "8c", 0.0858, 0.0549, -0.0032], ["O", "8c", 0.1085, 0.4738, 0.8393], ["O", "8c", 0.1163, 0.4516, 0.3823], ["O", "8c", 0.162, 0.3452, 0.7413], ["O", "8c", 0.165, 0.157, 0.6803]], "relaxed_in": "r²SCAN", "starting_structure": "a calculated one from the Materials Project"}, "ground_state": {"method": "r²SCAN", "program": "our DFT code", "energy_above_hull_meV_per_atom": 0, "magnetic_order": "antiferromagnetic", "kind_of_order_is_decided_in_this_method": false}, "notes_on_the_results": {"notes": ["The remaining notes are on the crystal's structure and ground state.", "The magnetic order is undecided, since the lowest states are too close to rank with confidence."]}, "run_times": {"this_property": ["Our DFT code, r²SCAN single point with Bader charges (66 atoms, 40 k-points, spin-polarised): 6.3 min on 16 vCPUs (AMD EPYC)."]}}